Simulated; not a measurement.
{"formula": "EuPdTl2", "space_group": "Cmcm", "property": "plasma frequency and Fermi velocity", "method": {"name": "r²SCAN", "program": "The DFT code and BoltzTraP2 26.3.1", "known_error": "In our tests on 28 metals, its plasma frequencies missed the measured ones by 13% in the median and were mostly too high, most of all in the magnets Fe and FeSn, at 1.7 and 2.6 times the measured."}, "notes": ["BoltzTraP2 interpolated the bands from 3258 irreducible k-points. The sums over the Fermi surface are at 300 K, without spin–orbit coupling. The plasma frequency is Drude's, unscreened. All electrons are taken to have one mean free path λ, which isn't calculated. Correlations that make electrons heavier are left out.", "These are the figures of the magnetic order that is given, and can change much with that order.", "The remaining notes are on the crystal's structure and ground state.", "r²SCAN puts Eu's filled 4f levels too high, which narrows the gap of a compound of divalent Eu or closes it, and its volume can be 5% too small.", "r²SCAN can choose the wrong magnetic order in a metal."], "caution": "The crystal's structure or ground state is in some doubt; see the notes after the results.", "structure": {"cell": {"a": 4.473, "b": 10.915, "c": 8.168}, "sites": [["Eu", "4c", 0, 0.0676, 0.25], ["Pd", "4c", 0, 0.7834, 0.25], ["Tl", "8f", 0, 0.3562, 0.0497]], "relaxed_in": "r²SCAN", "starting_structure": "a measured one from the Crystallography Open Database"}, "values": {"plasma_frequency_eV": 4.16, "rms_fermi_velocity_1e5_m_per_s": 5.21, "resistivity_times_mean_free_path_1e-16_ohm_m2": 16.1, "lowest_plasma_frequency_eV": 4.0, "highest_plasma_frequency_eV": 4.43, "resistivity_times_mean_free_path_along_best_axis_1e-16_ohm_m2": 13.9, "resistivity_times_mean_free_path_along_worst_axis_1e-16_ohm_m2": 18.3, "spin_polarisation_of_current_percent": -14}, "ground_state": {"method": "r²SCAN", "program": "dft", "energy_above_hull_meV_per_atom": 0, "magnetic_order": "ferromagnetic", "kind_of_order_is_decided_in_this_method": false}, "notes_on_the_results": {"notes": ["The plasma frequency is 4.43 eV along a, 4.04 along b and 4.00 along c, with a root mean square of 4.16.", "The resistivity times λ is 13.9 × 10⁻¹⁶ Ω m² along a, 16.8 along b and 18.3 along c, with a harmonic mean of 16.1.", "The mean plasma frequency is 2.73 eV for the majority spin and 3.14 eV for the minority spin, which add in squares. In these sums the two spins have 0.38 and 0.23 states per eV and atom, with root-mean-square velocities of 4.32 and 6.45 × 10⁵ m/s. With one relaxation time, the current's spin polarisation is 14%, in favour of the minority spin.", "The remaining notes are on the crystal's structure and ground state.", "The magnetic order is undecided, since the lowest states are too close to rank with confidence."]}, "run_times": {"this_property": ["r²SCAN single point with band energies, 15 runs (8 atoms, 576 k-points, spin-polarised): from 21 s (bands at 88 k-points) to 50 s (bands at 606 k-points) on 16 vCPUs (AMD EPYC), summing to 10 min.", "BoltzTraP2, band interpolation and Boltzmann transport, 4 runs (8 atoms, 25 bands): from 16 s (88 irreducible k-points) to 22 s (1,212 irreducible k-points) on 4 vCPUs (AMD EPYC), summing to 74 s.", "BoltzTraP2, band interpolation and Boltzmann transport (8 atoms, 25 bands, 3,258 irreducible k-points): 71 s on 32 vCPUs (AMD EPYC).", "Together these used 3.4 vCPU-hours."]}}